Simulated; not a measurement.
{"fragment": "Ir(hfac)", "formula": "IrC5HO2F6", "abbreviations": {"hfac": "hexafluoroacetylacetonate, C5HO2F6"}, "face": "Ir(111)", "about": "Part of a network of reactions for the thermal atomic layer deposition of Ir on itself. The slab was cut from the crystal at rev-vdW-DF2's lattice (a = 3.859 Å), and is 11.1 Å thick, with its lowest 67% of atoms held. In rev-vdW-DF2's tests of this slab with Cl, CO and an adatom, a finer k-mesh than the energies' moved an energy of adsorption by up to 0.02 eV (1.0%), a wider cell (where the site was the same) by 0.05 eV (2.3%), and more held layers by 0.06 eV (2.9%), where the percentages are of those energies' mean size.", "method": "Plane-wave PAW DFT. rev-vdW-DF2 made the structures and vibrations, from starts that learned potentials proposed, and r²SCAN+rVV10, optB88-vdW and RPBE are single points on those structures. optB88-vdW is close kin to rev-vdW-DF2, so their agreement shows little, and RPBE has no dispersion, so it binds large fragments too weakly. A star marks what is adsorbed. Each fragment is alone in its cell on a clean face, where a film that grows is crowded and rough. Energies are electronic, with no zero-point energy unless they say so. The slab is Ir150, with its lowest 100 atoms held, in a cell of 1.61 nm² by 30 Å, with a dipole correction. Its k-mesh is 2×2 shifted for structures and 3×3 shifted for energies, which are extrapolated from a Gaussian smearing of 0.2 eV. Each energy had a search for lower electronic states. rev-vdW-DF2's also tested for a magnet, and the other methods have spin only where it found one. Free molecules and solids were relaxed in rev-vdW-DF2 too, in cells and meshes of their own, and each method has one cutoff for them and the slab. Atoms count as bonded within 1.22 times the sum of their covalent radii plus 0.1 Å, and hollows of different stacking aren't told apart. Wavenumbers are with the slab held still, so by the reduced mass the stretch of a bond to one of its atoms is too low, by up to about half where that atom is much the lighter.", "search": "The learned potential PET-MAD relaxed 112 starts, which were made by docking it at random sites. It then tried 96 changes to the lowest. Another learned potential relaxed 144 more starts. DFT relaxed 4 of the proposed structures.", "known_errors": ["Against 9 binding energies of H, O and small molecules on Ru, Rh and Ir, derived from measurements, the mean absolute error was 0.33 eV (29% of the mean size) in rev-vdW-DF2, 0.49 (43%) in r²SCAN+rVV10, 0.33 (29%) in optB88-vdW and 0.29 (25%) in RPBE. In rev-vdW-DF2, all of them were too strong. RPBE's error is mostly that of NH₃ and two alkanes, which it binds too weakly or not at all. In rev-vdW-DF2, 7 differences between them of over 0.2 eV (0.61 on average) were 25% off, and 100% had the right sign. So rev-vdW-DF2 missed our pass mark (0.2 eV and 25%, with differences under 50% off and 85% right in sign). Trends between faces are barely tested. No measured case had a halogen, a precursor or a large ligand, or was on Mo or a compound.", "In all 26 whole reactions that were checked against tabulated enthalpies (of metal halides, carbonyls and RuO₄), all four methods put the way from the gaseous precursor to the film too far uphill, by a mean 1.6 to 1.9 eV a molecule (47% to 57% of the mean size). Their spread doesn't show this error, and how it's shared among the steps is unknown.", "A random 75 early fragments were searched again, about three times as hard and from another seed. In rev-vdW-DF2 that found a state over 0.1 eV lower (3% of a mean formation energy) in 6 of them, by at most 0.8 eV. The larger ones among them had had about 50 to 65 starts on PET-MAD, where later ones have 112."], "first_starts_that_became_something_else_on_PET-MAD": {"Ir(CF3C(O)CHC(CF)O)* + 2 F*": 4, "Ir(CF3C(O)CC(CF3)O)* + H*": 2, "Ir(CF2C(O)CHC(CF3)O)* + F*": 1, "IrH(CF3C(O)CC(CF3)O)*": 1}, "formation_energy_eV": {"reaction": "Ir(solid) + 2 H2O(g) + 5 CH4(g) + 6 HF(g) → Ir(hfac)* + 14.5 H2(g)", "rev-vdW-DF2": 9.93, "r²SCAN+rVV10": 10.54, "optB88-vdW": 9.5, "RPBE": 11.97, "range": "2.47 eV, 24% of their mean size (1.04 eV without RPBE)", "signs": "agree"}, "in_rev-vdW-DF2": {"bonded": "Ir to 3 Ir", "bonds_to_the_slab_Å": {"Ir1–Ir(s)": [2.48, 2.48, 2.53]}, "own_bonds_Å": {"Ir1–O2": 2.06, "O2–C3": 1.27, "C3–C4": 1.4, "C4–C6": 1.39, "Ir1–O7": 2.04, "C6–O7": 1.28, "C6–C8": 1.54, "C8–F9": 1.35, "C8–F10": 1.35, "C8–F11": 1.35, "C3–C12": 1.54, "C12–F13": 1.35, "C12–F14": 1.35, "C12–F15": 1.35}, "bader_charge_e": -0.06, "bader_charges_e": {"Ir1": 0.51, "O2": -1.04, "C3": 0.79, "C4": 0.0, "C6": 0.76, "O7": -1.04, "C8": 1.78, "F9": -0.61, "F10": -0.61, "F11": -0.62, "C12": 1.78, "F13": -0.62, "F14": -0.61, "F15": -0.61}, "work_function_eV": {"clean": 5.75, "with_it": 5.48}, "d_band_centre_of_the_bonded_atoms_when_clean_eV": -2.13, "largest_move_of_a_slab_atom_Å": 0.13, "wavenumbers_cm-1": "10 16 18 20 26 63 72 79 95 103 125 139 173 199 243 253 254 317 340 376 485 487 502 508 576 582 656 689 719 737 797 826 928 1078 1099 1104 1117 1128 1149 1201 1282 1401 1518 1532 3159", "poses_and_their_eV_above_it_on_the_structures_mesh": [["Ir to 3 Ir", 0.0], ["Ir to 3 Ir", 0.02]], "structure_Å": "Ir1 0.00 0.00 1.91; O2 -1.33 0.77 3.28; C3 -1.27 0.71 4.55; C4 -0.27 0.11 5.32; H5 -0.35 0.13 6.40; C6 0.82 -0.53 4.74; O7 1.09 -0.67 3.49; C8 1.89 -1.18 5.63; F9 1.97 -2.50 5.36; F10 3.10 -0.63 5.38; F11 1.62 -1.03 6.94; C12 -2.47 1.40 5.22; F13 -2.39 1.34 6.57; F14 -2.51 2.70 4.87; F15 -3.62 0.82 4.84; Ir(s) -1.40 -0.86 0.06; Ir(s) 1.51 -0.87 0.07; Ir(s) 0.04 1.65 0.06"}, "run_times": ["a search for a fragment's poses with the learned potential PET-MAD (165 atoms): 1,698 s on 16 vCPUs (AMD EPYC).", "relaxations with a learned potential, and not DFT (165 atoms): 40 s on one shared H100.", "rev-vdW-DF2 relaxation of a slab, 5 runs (150 to 165 atoms): 177 to 4,042 s each on 16 vCPUs (AMD EPYC, Intel Xeon).", "a run of the DFT code that needed more memory, 2 runs (150 to 165 atoms): 260 to 304 s each on 16 vCPUs (AMD EPYC).", "rev-vdW-DF2 single point on a slab, with a search for lower electronic states, 2 runs (150 to 165 atoms): 962 to 3,399 s each on 32 vCPUs (AMD EPYC, Intel Xeon).", "r²SCAN+rVV10 single point on a slab, with a search for lower electronic states, 2 runs (150 to 165 atoms): 475 to 2,855 s each on 16 vCPUs (AMD EPYC, Intel Xeon).", "optB88-vdW single point on a slab, with a search for lower electronic states, 2 runs (150 to 165 atoms): 189 to 531 s each on 16 vCPUs (AMD EPYC, Intel Xeon).", "RPBE single point on a slab, with a search for lower electronic states, 2 runs (150 to 165 atoms): 123 to 255 s each on 16 vCPUs (AMD EPYC).", "rev-vdW-DF2 single point on a slab, with a search for lower electronic states (150 atoms): 111 s on 16 vCPUs (AMD EPYC).", "rev-vdW-DF2 force constants of an adsorbate by finite differences in the DFT code, 3 runs (165 atoms): 1,660 to 4,000 s each on 16 vCPUs (AMD EPYC, Intel Xeon)."]}